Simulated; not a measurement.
{"formula": "Tl3NbSe2S2", "space_group": "Fmm2", "property": "refractive index and optical absorption", "method": {"name": "r²SCAN+rVV10 by independent particles, moved to HSE06's gap, without excitons, local fields, phonons or spin–orbit coupling", "program": "dft", "known_error": "In our tests on 54 crystals with direct gaps over 1.2 eV, it missed the refractive index measured below the gap by 3% on average, while Abbe numbers were about a quarter too high, and absorption near the edge was often only half the measured."}, "notes": ["If p, d or f levels of Tl form a band edge, spin–orbit coupling mixes them, which can brighten a weak or forbidden transition, though not one that parity forbids, and can shrink the spread between polarisations.", "The onsets share the error of HSE06's gap. In our tests on 56 compounds of Tl, Pb or Bi, HSE06 without spin–orbit coupling missed the measured gap by 0.5 eV on average, and was usually too wide.", "Coordinates of k are in the reciprocal axes of the conventional cell.", "The remaining notes are on the crystal's structure and ground state.", "The gap in r²SCAN+rVV10 is typically 20 to 30% too narrow, by our tests.", "With spin–orbit coupling a gap in r²SCAN+rVV10 is usually too narrow, so it needn't be nearer the real one than the gap without."], "caution": "Some of these results are doubtful; see the notes after them.", "structure": {"cell": {"a": 10.596, "b": 11.299, "c": 7.79}, "sites": [["Tl", "4a", 0, 0, 0], ["Tl", "8b", 0.25, 0.25, 0.054], ["Nb", "4a", 0, 0, 0.5083], ["Se", "8c", 0, 0.1781, 0.3354], ["S", "8d", 0.1723, 0, 0.681]], "relaxed_in": "r²SCAN+rVV10", "starting_structure": "a calculated one, made by putting other elements into a structure from the Materials Project or the Crystallography Open Database and relaxing it with the learned potential PET-OMat"}, "values": {"refractive_index_at_long_wavelengths": 2.77, "electronic_permittivity": 7.68, "refractive_index_at_589_nm": 3.1, "refractive_index_at_589_nm_by_polarisation": {"along a": 3.07, "along b": 3.13, "along c": 3.11}, "birefringence_at_long_wavelengths": 0.017, "birefringence_at_589_nm": 0.059, "abbe_number": null, "onset_of_direct_absorption_at_1_per_μm_eV": 2.55, "onset_above_band_gap_eV": 0.23, "onset_of_direct_absorption_at_10_per_μm_eV": 2.91, "direct_absorption_at_589_nm_per_μm": 0, "efficiency_of_an_ideal_solar_cell_0.5_μm_thick_by_direct_absorption_percent": 11.8}, "ground_state": {"method": "r²SCAN+rVV10", "program": "dft", "energy_above_hull_meV_per_atom": 13, "magnetic_order": "none"}, "notes_on_the_results": {"notes": ["Every transition is moved up by 0.42 eV, which makes the least direct gap 2.32 eV, as in HSE06. That is also its band gap.", "The transition across r²SCAN+rVV10's least direct gap, at the zone-boundary point k = (1, 0, 0), is weak: its Kane energy 2|p|²/m is 0.63 eV, as a mean over polarisations (0.00 along a, 1.9 along b and 0.00 along c). The first transition at that point whose mean Kane energy is 1 eV or more lies 0.65 eV higher.", "Some polarisation reaches 1 per μm at 2.35 eV, and at 2.80 eV all of them do, a spread of 0.45 eV. By axis, it is first reached at 2.80 eV along a, 2.35 eV along b and 2.75 eV along c.", "Up to 9 eV, the mean ε₂, smoothed by 0.1 eV, has a peak of 13 at 3.7 eV.", "The mean index rises by 0.3647 from 656 to 486 nm, for an Abbe number of 5.8, which doesn't count, since the crystal absorbs at or near those wavelengths.", "Sunlight (AM1.5G) offers 8.7 mA/cm² above the band gap of 2.32 eV, of which a film 500 nm thick on a mirror, with no reflection at its front, absorbs 6.4. With only the radiative loss of a perfect absorber with that gap, a film's efficiency would be 11.8%.", "Spin–orbit coupling, which is left out, narrows the least direct gap by 0.20 eV, and may move the onsets by as much. A solar cell's efficiency could be far from this one."]}, "run_times": {"this_property": ["HSE06 single point with band energies (8 atoms, 45 k-points, bands at 5 k-points): 15 s on 16 vCPUs (AMD EPYC).", "r²SCAN+rVV10 single point with independent-particle optics (8 atoms, 72 k-points, 36-point k-mesh for the optics, 95 bands, k·p interpolation between the k-points): 40 s on 4 vCPUs (Intel Xeon).", "r²SCAN+rVV10 single point with independent-particle optics (8 atoms, 72 k-points, 1 k-point for the optics, 21 empty bands): 34 s on 4 vCPUs (Intel Xeon).", "Together these used 8.9 vCPU-minutes."]}}